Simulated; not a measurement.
{"formula": "PbTi2O6", "space_group": "C2/m", "property": "point defect", "of": {"defect": "interstitial H"}, "method": {"name": "HSE06 supercell at one k-point, with the atoms held where r²SCAN left them after a search in PBEsol, and corrected for its size", "program": "VASP 6.6.1, with our DFT code for the band gap and the permittivities, and pydefect 0.10.1 for the correction", "known_error": "Hydrogen's levels were 0.09 eV from measured ones on average in eight semiconductors."}, "notes": ["Charges from +1 to −1 were calculated, in a supercell of 72 atoms whose images lie 9.8 Å apart. There, at one mean-value k-point, away from Γ, VASP relaxed ten defect structures with PBEsol, and then, with r²SCAN, the best at each charge that the defect held. A relaxation stops, often at its first step in the second functional, once it is predicted to gain under 4 meV more in the first or 8 meV in the second, and that gain is counted. One that runs out of steps may have up to 50 meV left. The size correction (after Kumagai and Oba) uses a static permittivity of 19 to 50 by axis.", "Only its likeliest places were calculated, so a lower one may have been missed. Only the nearest neighbours are listed, so longer bonds may be left out.", "A shallow level's depth isn't the hybrid's own, since the model takes its mass and permittivity from the study in r²SCAN.", "The remaining notes are on the crystal's structure and ground state.", "The gap in r²SCAN is typically 20 to 30% too narrow, by our tests."], "caution": "Some of these results are doubtful; see the notes after them.", "structure": {"cell": {"a": 9.827, "b": 3.657, "c": 6.711, "beta": 115.84}, "sites": [["Pb", "2a", 0, 0, 0], ["Ti", "4i", 0.177, 0, 0.6155], ["O", "4i", 0.0156, 0, 0.6932], ["O", "4i", 0.2899, 0, 0.4145], ["O", "4i", 0.3484, 0, 0.8946]], "relaxed_in": "r²SCAN", "starting_structure": "a calculated one, made by putting other elements into a structure from the Materials Project or the Crystallography Open Database and relaxing it with the learned potential PET-OMat"}, "values": {"host_band_gap_eV": 2.22, "stable_charges": [1, 0], "transition_levels": [{"charges": "+1/0", "above_valence_band_eV": 2.22, "below_conduction_band_eV": 0.0, "kind": "shallow donor"}]}, "ground_state": {"method": "r²SCAN", "program": "our DFT code", "energy_above_hull_meV_per_atom": 17, "magnetic_order": "none"}, "notes_on_the_results": {"notes": ["VASP then ran HSE06 on two of the defect's structures and on the perfect cell, with the atoms held. Those are the states that were stable in r²SCAN or might become so, and the hybrid hasn't tested any other charge. The valence-band top is the perfect cell's highest level, moved by r²SCAN's step from its k-point to the true top, and the gap of 2.2 eV is HSE06's by our DFT code. These values leave out spin–orbit coupling, which widens the ground state's gap by 0.02 eV.", "As the Fermi level rises through the gap, the defect's charge goes from +1 to 0. (+1/0) is shallow: no deeper state of its electron was found, and a hydrogen-like model with a calculated band mass of 0.67 free-electron masses binds it by under 0.01 eV. No negative state was found to be stable in the gap.", "Counting from the valence-band top, the study from r²SCAN's energies, in the same gap, has (+1/0) shallow, under 0.01 eV from the conduction-band bottom by a hydrogen-like model.", "At a charge of +1, it has 1 O at 0.97 Å.", "In HSE06 some of the charge is in a band at a charge of 0, so that state is left out.", "These further numbers aren't settled. A state at a charge of 0 isn't counted, since some of the charge is in a band. If it is counted, then by HSE06's own states, at +1 and 0, (+1/0) lies 0.10 eV inside the conduction band. The energy of so spread an electron depends on the cell. At its one k-point, the perfect crystal's lowest empty level lies 0.29 eV above the conduction-band bottom, and the electron gains up to 0.15 eV by exchange with itself."]}, "run_times": {"this_property": ["Our DFT code, r²SCAN single point (9 atoms, 100 k-points): 9 s on 4 vCPUs (Intel Xeon Platinum 8488C).", "Our DFT code, HSE06 single point with band energies (9 atoms, 144 k-points, bands at 1 k-point): 53 s on 16 vCPUs (AMD EPYC).", "Our DFT code, r²SCAN single point with band energies (9 atoms, 225 k-points, bands at 4 k-points): 12 s on 4 vCPUs (AMD EPYC).", "Our DFT code, r²SCAN DFPT Γ-point phonons, permittivity and Born charges with their ground state (9 atoms, 144 k-points, further k-points of its own for the field's response): 31 s on 16 vCPUs (AMD EPYC).", "pydefect, finite-size charge corrections, 11 runs: 2 to 3 s each on 4 vCPUs, summing to 25 s.", "Its runs, timed or not, include those on the perfect crystal, and the semilocal search for the defect's structures."]}}